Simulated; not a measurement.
{"formula": "ErFe6Ga6", "space_group": "Immm", "property": "Bader charges", "method": {"name": "r²SCAN, with Bader's analysis of the density", "program": "our DFT code", "known_error": "In our tests on ten compounds of lanthanides with 4f in the core, our DFT code's charge on the lanthanide was 0.03 to 0.08 e higher than VASP's, and no other element's differed by more."}, "notes": ["Sites are numbered by element in the order of the structure's list, and are given only where an element's atoms differ by 0.05 e or more.", "A Bader charge is not an oxidation state: in a salt it's usually smaller, and in an alloy it also counts how the atoms share the space.", "Our own script averages the atoms' charges, and gives any maximum of the density on a bond between two like atoms of a non-metal or metalloid to those atoms.", "Electrons between the atoms, as in an electride, count as an atom's unless the density has a maximum there.", "The remaining notes are on the crystal's structure and ground state.", "Er is calculated as trivalent, with its 4f electrons held in the core, so their moment and levels are left out. Its PAW file is pslibrary's, regenerated with an added f projector that was set by agreement with VASP.", "r²SCAN can give a metal moments that are too large, or that the real one lacks, and can choose the wrong order."], "structure": {"cell": {"a": 5.001, "b": 8.524, "c": 8.6}, "sites": [["Er", "2a", 0, 0, 0], ["Fe", "4h", 0, 0.258, 0.5], ["Fe", "8k", 0.25, 0.25, 0.25], ["Ga", "4g", 0, 0.333, 0], ["Ga", "4i", 0, 0, 0.345], ["Ga", "4j", 0.5, 0, 0.1862]], "relaxed_in": "r²SCAN", "starting_structure": "a calculated one from the Materials Project"}, "values": {"mean_charges_e": {"Er": 1.53, "Fe": -0.09, "Ga": -0.16}, "charges_of_unlike_sites_e": {"Ga1": -0.15, "Ga2": -0.08, "Ga3": -0.25}, "mean_basin_volumes_Å3": {"Er": 14.8, "Fe": 12.7, "Ga": 15.4}}, "ground_state": {"method": "r²SCAN", "program": "our DFT code", "energy_above_hull_meV_per_atom": 0, "magnetic_order_without_4f_moments": "ferromagnetic"}, "run_times": {"this_property": ["Our DFT code, r²SCAN single point with Bader charges (13 atoms, 576 k-points, spin-polarised): 57 s on 16 vCPUs (AMD EPYC)."]}}